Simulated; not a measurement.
{"formula": "Ni3Pt2Cu", "space_group": "C2/m", "property": "orbital make-up of the electronic states", "method": {"name": "r²SCAN, with Löwdin's projections of the states", "program": "our DFT code", "known_error": "In our tests on 61 crystals, our DFT code and VASP agreed within 0.05 eV on a centre and 1 point on a share nine times in ten, but another choice of orbitals often changes a share by 10 to 60% of itself, and typically moves a centre by 0.1 eV, or by 0.3 for an early metal's d and 0.7 for a metal's p."}, "notes": ["Our DFT code projects the states on free atoms' orbitals, made orthogonal by Löwdin's method, and our own script averages over energy, so counts and shares are approximate.", "A shell's centre is the mean energy of the middle 80% of its filled states, over all its element's atoms, and its marks are the means around their 10% and 90% points. Its count includes its share of the bonds, so a formally empty shell has one too.", "Energies are from the Fermi level, and states are counted down to −12 eV. A shell may have gaps between its marks, so its centre is a mean and needn't be a level. Weight in a distant band can pull a mark far out, and the centre too.", "Densities of states are of both spins, and are converged to about 5%, except beside narrow peaks and in dips. Those at the Fermi level are averaged over about 0.1 eV, so beside a steep edge they take in its tail.", "The rest of the states lies in shells that aren't named, such as most elements' outer s, or in no orbital, as between the atoms. Most metals' empty p shells aren't projected on, so their neighbours' counts and shares take in part of that weight.", "These states are calculated without spin–orbit coupling, which would split Pt 5d.", "The remaining notes are on the crystal's structure and ground state.", "r²SCAN can give a metal moments that are too large, or that the real one lacks, and can choose the wrong order."], "values": {"filled_shells": {"Ni 3d": {"electrons_per_atom": 8.8, "centre_eV": -2.16, "lower_mark_eV": -4.3, "upper_mark_eV": -0.7}, "Pt 5d": {"electrons_per_atom": 9.1, "centre_eV": -3.72, "lower_mark_eV": -5.9, "upper_mark_eV": -0.9}, "Cu 3d": {"electrons_per_atom": 9.7, "centre_eV": -2.75, "lower_mark_eV": -4.7, "upper_mark_eV": -1.3}}, "states_at_the_fermi_level_per_eV_per_atom": 0.99, "mean_states_per_eV_per_atom_in_ranges_from_the_fermi_level": {"−1.5 to 0 eV": 1.56, "−0.3 to 0 eV": 0.94, "0 to 0.3 eV": 1.02, "0 to 1.5 eV": 0.57}, "shares_at_the_fermi_level_percent": {"Ni 3d": 65, "Pt 5d": 22, "Cu 3d": 4, "the rest": 9}, "states_at_the_fermi_level_per_eV_per_atom_of_its_element": {"Ni 3d": 1.29, "Pt 5d": 0.66, "Cu 3d": 0.26}}, "structure": {"cell": {"a": 13.281, "b": 3.651, "c": 7.448, "beta": 123.99}, "sites": [["Ni", "4i", 0.0796, 0, 0.4593], ["Ni", "4i", 0.2513, 0, 0.3796], ["Ni", "4i", 0.4191, 0, 0.3058], ["Pt", "4i", 0.2452, 0, 0.8625], ["Pt", "4i", 0.4173, 0, 0.7779], ["Cu", "4i", 0.0832, 0, 0.957]], "relaxed_in": "r²SCAN", "starting_structure": "a calculated one from the Alexandria database"}, "ground_state": {"method": "r²SCAN", "program": "our DFT code", "energy_above_hull_meV_per_atom": 45, "magnetic_order": "ferromagnetic"}, "notes_on_the_results": {"notes": ["Within 1.5 eV of the Fermi level the density of states, per eV and atom and averaged over about 0.1 eV, is highest (2.27) at −1.10 eV. Within 1.5 eV of the Fermi level it is lowest (0.26) at the upper end of that range."]}, "run_times": {"this_property": ["Our DFT code, r²SCAN single point with density of states (12 atoms, 11×11×11 k-mesh, 20×20×20 k-mesh for the density of states, spin-polarised): 7.1 min on 16 vCPUs (AMD EPYC)."]}}